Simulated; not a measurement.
{"material": "amorphous SiO₂/largely crystalline HfO₂ with an oxide layer of 75% Y and 25% Rb", "family": "dipole layers between amorphous silica and largely crystalline hafnia", "design": {"dopant": "Y", "codopant": "Rb", "share": 25}, "added_cations_1e14_per_cm2": {"Rb": 1.81, "Y": 5.44}, "method": "Learned potentials made this structure. NEP89 quenched the two films, and PET-MAD relaxed them, and then, with every mass set to 25 u, melted the middle of the stack at 5000 K, held it at 3200 K for 4.5 ps, cooled it to 1400 K in 9 ps and then to 100 K, and relaxed it. r²SCAN at 500 eV (PAW, Γ point, dipole correction) then relaxed it for up to 12 steps, towards 0.12 eV/Å. Atoms tagged 0 stayed where the potentials put them, and those tagged 2 moved as one body. The undoped stacks' and crystalline oxides' values were calculated beforehand in the DFT code, with the same PAW files. A threshold shift is the vacuum step of a blank, which is the same stack with a layer of HfO₂, less this stack's.", "check_against_measurements": "This method missed its check: for six elements, differences between mean shifts were 0.32 V off, where 0.25 was allowed and predicting no change gives 0.44. That supports a large change's direction, and not its size. The other quantities are unchecked. No measured shift was compared for Rb. Measured with Y alone, in other stacks: −0.14 V for 0.1 nm of its oxide, and −0.22 V for 0.7 nm (Zheng et al., IEEE Transactions on Electron Devices, 2022).", "limits": "There is no silicon channel, gate metal or fixed charge, and the layer was put at the interface by hand. The potentials have no explicit long-range electrostatics. PET-MAD's energies favour large dipoles more than r²SCAN's do, so it probably exaggerates differences between layers. The slab's free faces can set its gap. The melt's height is fixed by an assumed volume for each oxide, which the added thickness mostly repeats.", "note": "This is one small glass. Its step scatters from glass to glass by 0.6 to 1.2 V, depending on the layer, so only the mean of many is a prediction. A state's shares are as the DFT code divides it among the atoms, and another division would give other shares.", "zero_of_the_shifts": "The blank only adds HfO₂ to HfO₂, which should shift nothing, yet its vacuum step lies 0.26 ± 0.05 V from that of the stack with no layer, for an unknown cause. So the zero of these shifts is unsure by about that much, and those from the blank were mostly more negative than the measured ones.", "threshold_shift_of_all_cells_V": {"mean": -1.014, "standard_error": 0.09, "cells": 125, "mean_from_the_stack_with_no_layer": -0.749}, "r2SCAN": {"vacuum_step_hafnia_less_silica_eV": -1.946, "slab_gap_eV": 3.495, "highest_filled_state_shares": {"O": 0.94, "Si": 0.01, "Hf": 0.01, "Y": 0.04, "Rb": 0.0}, "lowest_empty_state_shares": {"O": 0.38, "Si": 0.0, "Hf": 0.61, "Y": 0.01, "Rb": 0.0}, "threshold_shift_V": 0.022, "largest_force_left_eV_per_angstrom": 0.113, "dopants": {"Rb": {"effective_coordination_number": 6.7, "oxygen_bond_angstrom": 2.936, "share_of_its_oxygens_on_Si": 0.93, "share_of_its_oxygens_on_Hf": 0.27}, "Y": {"effective_coordination_number": 5.22, "oxygen_bond_angstrom": 2.24, "share_of_its_oxygens_on_Si": 0.52, "share_of_its_oxygens_on_Hf": 0.57}}, "Si_O_Si_bridges": 40, "oxygens_on_one_Si": 17, "O_O_bonds": 0}, "structure_from_the_learned_potentials": {"cell_angstrom": [10.5, 10.5, 29.0], "elements": "O O O O O Si O Si O O O O Si O Si O Si O Si O O O O Si O Si Si Si O Si O O O Si O Si Si O Si Si O O Si O O Si O Si O O O O O O O Si Si O O O O Si O O O O O O Si O O Si O O O O Hf O Hf Hf Hf Hf O O O O O O O Hf O O O O O O Hf O Hf Hf O O O O O O Hf O O O O Hf O Hf O O O Hf O Hf O O O O Hf O O O O O Hf Hf Hf O O Hf Hf O O Hf O Hf Hf Hf O O Y O Y O O O Rb Rb O Y O Y O Y Y O", "tags": "111010001010100110011111111010010001111111010010001100111010000001000010112111222221212221211121221211112122112121212222221122122212111112112112111111111111111111", "positions_angstrom": [[4.175, 1.452, 10.698], [2.388, 7.415, 9.512], [7.127, 3.849, 15.21], [7.817, 4.798, 7.89], [8.129, 5.595, 12.315], [1.522, 1.25, 6.139], [5.402, 3.393, 7.633], [4.64, 0.647, 6.27], [4.468, 8.556, 12.766], [2.52, 8.545, 5.319], [3.818, 4.864, 9.618], [1.077, 5.396, 6.62], [4.873, 0.393, 9.525], [9.558, 6.74, 7.851], [8.636, 4.002, 6.734], [9.194, 1.07, 8.808], [3.291, 6.306, 10.327], [3.071, 0.876, 6.025], [10.462, 2.067, 8.492], [3.228, 3.483, 15.143], [10.136, 10.257, 12.798], [7.737, 6.712, 9.853], [1.08, 1.902, 14.583], [0.577, 5.636, 15.973], [8.451, 2.656, 10.68], [8.805, 9.62, 12.166], [5.259, 8.337, 11.348], [1.106, 8.886, 6.036], [0.416, 4.563, 14.738], [4.436, 5.568, 5.638], [0.708, 10.421, 5.576], [0.448, 2.812, 9.825], [4.964, 9.688, 5.636], [10.241, 6.297, 6.432], [1.336, 2.779, 5.533], [7.596, 9.444, 14.843], [2.629, 1.997, 15.001], [6.454, 1.27, 9.676], [3.126, 1.851, 11.866], [8.022, 1.209, 9.943], [3.308, 3.326, 12.366], [9.566, 4.995, 9.876], [2.011, 4.146, 6.166], [8.358, 10.45, 10.884], [1.316, 8.785, 7.663], [4.153, 4.334, 8.118], [10.31, 3.648, 12.2], [5.995, 3.208, 6.109], [0.04, 7.7, 5.654], [4.352, 5.691, 7.259], [9.12, 8.063, 11.749], [8.915, 9.966, 15.591], [7.597, 3.036, 6.003], [9.241, 5.176, 5.764], [3.225, 10.044, 9.382], [9.8, 3.616, 10.669], [7.968, 6.933, 11.469], [9.753, 3.099, 7.475], [6.598, 7.641, 12.019], [5.626, 4.54, 5.244], [3.855, 8.33, 7.558], [4.02, 8.399, 5.928], [4.667, 7.1, 5.192], [5.421, 1.825, 5.504], [1.115, 1.322, 7.684], [5.487, 9.601, 10.407], [2.792, 3.655, 7.519], [5.012, 0.698, 7.854], [2.661, 8.774, 8.58], [3.067, 4.83, 5.124], [1.677, 1.239, 11.848], [8.626, 5.834, 8.82], [6.261, 3.493, 19.018], [2.704, 1.374, 16.504], [2.354, 2.047, 23.875], [2.849, 8.194, 19.452], [2.367, 1.319, 18.498], [5.814, 0.507, 20.288], [7.603, 8.445, 23.448], [2.352, 5.858, 22.353], [0.603, 8.446, 23.45], [0.603, 3.194, 23.45], [7.604, 6.972, 22.06], [9.23, 0.587, 20.29], [0.602, 9.696, 21.866], [8.708, 2.222, 13.882], [0.604, 1.723, 22.06], [5.854, 7.3, 23.874], [0.604, 4.446, 21.867], [4.347, 9.395, 19.833], [9.351, 9.739, 23.821], [2.265, 9.117, 16.078], [2.324, 5.242, 20.02], [4.747, 5.586, 14.214], [9.352, 2.047, 23.874], [9.064, 3.384, 19.372], [4.104, 8.444, 23.451], [7.602, 1.722, 22.06], [5.743, 1.618, 18.538], [5.852, 5.858, 22.352], [0.925, 2.625, 18.959], [4.264, 0.084, 18.144], [5.697, 2.126, 16.587], [9.033, 2.206, 16.762], [2.353, 7.298, 23.876], [9.321, 8.569, 19.594], [5.852, 0.609, 22.35], [9.353, 7.298, 23.875], [9.965, 6.77, 15.667], [0.84, 7.803, 18.041], [4.101, 4.444, 21.869], [0.78, 9.038, 19.574], [7.602, 9.695, 21.864], [5.413, 7.416, 14.185], [4.101, 9.694, 21.867], [3.839, 2.641, 19.029], [2.35, 9.74, 23.824], [2.352, 0.609, 22.351], [0.603, 6.972, 22.061], [9.353, 0.61, 22.349], [5.853, 2.049, 23.875], [5.852, 4.49, 23.826], [6.054, 8.506, 19.439], [9.367, 5.738, 20.178], [7.603, 3.194, 23.45], [4.103, 1.722, 22.061], [0.501, 5.033, 17.508], [4.102, 6.971, 22.064], [7.601, 4.445, 21.867], [2.35, 4.489, 23.827], [7.633, 4.694, 19.888], [9.353, 5.859, 22.351], [7.701, 9.627, 19.776], [5.853, 5.671, 20.259], [3.524, 1.048, 14.007], [10.499, 1.698, 13.036], [4.222, 4.583, 19.56], [9.352, 4.488, 23.824], [2.393, 0.203, 20.173], [9.548, 1.595, 18.566], [5.853, 9.74, 23.823], [0.448, 4.587, 19.423], [7.582, 1.859, 15.566], [4.103, 3.194, 23.451], [7.559, 0.627, 18.32], [7.636, 9.78, 13.244], [2.533, 4.975, 13.632], [4.622, 8.04, 15.832], [2.966, 7.331, 17.286], [6.434, 10.485, 15.345], [4.276, 5.378, 17.756], [2.091, 6.18, 15.651], [1.781, 8.86, 12.001], [5.914, 3.849, 11.31], [4.705, 7.077, 10.509], [8.87, 4.533, 14.027], [7.215, 7.87, 14.898], [5.082, 4.23, 16.006], [2.578, 6.033, 11.725], [4.166, 10.219, 15.804], [0.162, 8.815, 16.276], [0.544, 0.07, 18.197]]}, "structure_after_r2SCAN": {"cell_angstrom": [10.5, 10.5, 29.0], "elements": "O O O O O Si O Si O O O O Si O Si O Si O Si O O O O Si O Si Si Si O Si O O O Si O Si Si O Si Si O O Si O O Si O Si O O O O O O O Si Si O O O O Si O O O O O O Si O O Si O O O O Hf O Hf Hf Hf Hf O O O O O O O Hf O O O O O O Hf O Hf Hf O O O O O O Hf O O O O Hf O Hf O O O Hf O Hf O O O O Hf O O O O O Hf Hf Hf O O Hf Hf O O Hf O Hf Hf Hf O O Y O Y O O O Rb Rb O Y O Y O Y Y O", "tags": "111010001010100110011111111010010001111111010010001100111010000001000010112111222221212221211121221211112122112121212222221122122212111112112112111111111111111111", "positions_angstrom": [[4.347, 1.32, 10.844], [2.428, 7.415, 9.505], [7.49, 3.856, 15.229], [7.817, 4.798, 7.89], [8.239, 5.609, 12.307], [1.522, 1.25, 6.139], [5.402, 3.393, 7.633], [4.64, 0.647, 6.27], [4.669, 8.638, 12.794], [2.52, 8.545, 5.319], [3.842, 4.879, 9.613], [1.077, 5.396, 6.62], [4.925, 0.372, 9.534], [9.558, 6.74, 7.851], [8.636, 4.002, 6.734], [9.213, 1.057, 8.786], [3.324, 6.314, 10.319], [3.071, 0.876, 6.025], [10.462, 2.067, 8.492], [3.523, 3.551, 15.076], [10.299, 10.263, 12.657], [7.744, 6.703, 9.851], [1.308, 2.046, 14.465], [0.879, 5.863, 15.837], [8.485, 2.65, 10.66], [8.956, 9.61, 12.074], [5.36, 8.343, 11.333], [1.106, 8.886, 6.036], [0.633, 4.786, 14.625], [4.436, 5.568, 5.638], [0.708, 10.421, 5.576], [0.474, 2.793, 9.819], [4.964, 9.688, 5.636], [10.241, 6.297, 6.432], [1.336, 2.779, 5.533], [7.901, 9.444, 14.808], [2.866, 2.114, 14.844], [6.497, 1.259, 9.632], [3.37, 1.786, 12.055], [8.052, 1.201, 9.92], [3.451, 3.353, 12.325], [9.586, 4.995, 9.859], [2.011, 4.146, 6.166], [8.391, 10.434, 10.845], [1.316, 8.785, 7.663], [4.153, 4.334, 8.118], [10.391, 3.637, 12.145], [5.995, 3.208, 6.109], [0.04, 7.7, 5.654], [4.352, 5.691, 7.259], [9.248, 8.053, 11.646], [9.194, 10.122, 15.49], [7.597, 3.036, 6.003], [9.241, 5.176, 5.764], [3.251, 10.031, 9.398], [9.827, 3.613, 10.635], [8.08, 6.932, 11.442], [9.753, 3.099, 7.475], [6.718, 7.656, 11.996], [5.626, 4.54, 5.244], [3.855, 8.33, 7.558], [4.02, 8.399, 5.928], [4.667, 7.1, 5.192], [5.421, 1.825, 5.504], [1.115, 1.322, 7.684], [5.583, 9.524, 10.295], [2.792, 3.655, 7.519], [5.012, 0.698, 7.854], [2.661, 8.774, 8.58], [3.067, 4.83, 5.124], [1.876, 1.237, 11.854], [8.626, 5.834, 8.82], [6.699, 3.647, 18.747], [3.033, 1.386, 16.274], [2.796, 2.183, 23.659], [3.283, 8.328, 19.304], [2.796, 1.45, 18.29], [6.252, 0.646, 20.072], [8.046, 8.58, 23.232], [2.794, 5.994, 22.137], [1.045, 8.581, 23.235], [1.046, 3.33, 23.234], [8.046, 7.107, 21.844], [9.655, 0.739, 20.075], [1.045, 9.832, 21.65], [8.922, 2.163, 13.814], [1.046, 1.859, 21.845], [6.296, 7.435, 23.658], [1.046, 4.582, 21.652], [4.781, 9.524, 19.622], [9.793, 9.874, 23.606], [2.631, 9.206, 15.801], [2.761, 5.39, 19.824], [5.074, 5.644, 14.12], [9.794, 2.183, 23.658], [9.516, 3.521, 19.255], [4.546, 8.58, 23.236], [8.044, 1.858, 21.844], [6.131, 1.762, 18.336], [6.295, 5.994, 22.136], [1.382, 2.8, 18.718], [4.642, 0.208, 17.943], [5.981, 2.136, 16.391], [9.515, 2.358, 16.583], [2.795, 7.434, 23.661], [9.742, 8.745, 19.375], [6.294, 0.745, 22.134], [9.795, 7.433, 23.66], [10.395, 7.103, 15.573], [1.281, 7.996, 17.89], [4.543, 4.58, 21.653], [1.213, 9.212, 19.414], [8.045, 9.831, 21.649], [5.757, 7.46, 14.111], [4.543, 9.83, 21.651], [4.258, 2.784, 18.813], [2.793, 9.875, 23.609], [2.794, 0.745, 22.135], [1.046, 7.108, 21.845], [9.795, 0.745, 22.133], [6.295, 2.184, 23.659], [6.294, 4.626, 23.611], [6.496, 8.66, 19.238], [9.788, 5.896, 19.982], [8.045, 3.33, 23.235], [4.545, 1.858, 21.846], [0.787, 5.246, 17.368], [4.545, 7.106, 21.848], [8.043, 4.581, 21.651], [2.792, 4.625, 23.612], [8.072, 4.855, 19.658], [9.796, 5.994, 22.136], [8.127, 9.798, 19.541], [6.29, 5.799, 20.053], [3.732, 1.208, 13.712], [10.724, 1.694, 12.909], [4.654, 4.722, 19.361], [9.795, 4.623, 23.608], [2.818, 0.356, 19.975], [10.012, 1.784, 18.379], [6.296, 9.876, 23.608], [0.872, 4.735, 19.252], [7.969, 1.816, 15.553], [4.545, 3.329, 23.236], [7.976, 0.816, 18.063], [7.84, 9.726, 13.206], [2.785, 5.041, 13.571], [4.992, 8.137, 15.751], [3.343, 7.438, 17.109], [6.733, 10.469, 15.298], [4.661, 5.518, 17.58], [2.445, 6.245, 15.54], [1.951, 8.842, 12.037], [5.989, 3.884, 11.232], [4.742, 7.053, 10.593], [9.104, 4.479, 13.927], [7.563, 7.863, 14.901], [5.439, 4.281, 15.878], [2.581, 6.058, 11.701], [4.509, 10.295, 15.587], [0.551, 9.081, 16.176], [0.984, 0.232, 18.011]]}, "run_times": ["melt and quench of 2 cells with the learned potential PET-MAD, 64 runs (162 atoms): 2,376 to 4,956 s each on 4 vCPUs (AMD EPYC, Intel Xeon).", "r²SCAN relaxation, 126 runs (162 atoms): 130 to 880 s each on 16 vCPUs (AMD EPYC, Intel Xeon).", "HSE06 single point, 4 runs (162 atoms): 788 to 1,684 s each on 16 vCPUs (Intel Xeon)."]}